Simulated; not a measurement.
{"formula": "Cu2PtSi", "space_group": "Imm2", "property": "relaxed structure and formation energy", "method": {"name": "r²SCAN", "program": "dft", "known_error": "On alloys and other crystals with few anions or none in our tests, it missed measured formation enthalpies by 0.05 eV per atom and volumes by 1.5% on average. Its competing phases and elements may have used any of our builds. Put on one zero, their energies agreed within 0.13 meV per atom in nine of ten, but about one magnetic run in fifty ended in another state."}, "notes": ["The values with spin–orbit coupling rest on a further run, with no atom moved. All the others leave it out.", "The hull is built from a list of measured and predicted phases of these elements, in the same method. Most of those were relaxed by a learned potential and then loosely by DFT, which in a few left the potential's cell as it was.", "In our tests the cohesive energies of 22 transition metals missed by 0.4 eV per atom on average, and a compound carries its elements' errors in proportion.", "The states at the Fermi level are averaged over about 0.1 eV.", "A label such as Cu1 counts that element's sites, in the structure's order.", "The formation energy is relative to fcc Cu, fcc Pt and diamond Si.", "Our list of phases has no other structure of this formula, so none was compared."], "structure": {"cell": {"a": 3.663, "b": 3.745, "c": 7.36}, "sites": [["Cu", "2a", 0, 0, 0], ["Cu", "2b", 0, 0.5, 0.2407], ["Pt", "2a", 0, 0, 0.485], ["Si", "2b", 0, 0.5, 0.741]], "relaxed_in": "r²SCAN", "before_relaxation": {"source": "a calculated one from the Alexandria database", "space_group": "Imm2", "cell": {"a": 3.642, "b": 3.838, "c": 7.474}, "sites": [["Cu", "2a", 0, 0, 0], ["Cu", "2b", 0, 0.5, 0.2322], ["Pt", "2a", 0, 0, 0.4708], ["Si", "2b", 0, 0.5, 0.7339]]}}, "values": {"formation_energy_eV_per_atom": -0.264, "energy_above_hull_meV_per_atom": 81, "cohesive_energy_eV_per_atom": 4.8, "band_gap_eV": 0.0, "states_at_fermi_level_per_eV_per_atom": 0.38, "unenhanced_sommerfeld_coefficient_mJ_per_K2_per_mol_of_atoms": 0.89, "density_g_per_cm3": 11.52, "volume_Å3_per_atom": 12.62, "magnetic_order": "none", "formation_energy_with_spin_orbit_eV_per_atom": -0.255, "band_gap_with_spin_orbit_eV": 0.0, "states_at_fermi_level_with_spin_orbit_per_eV_per_atom": 0.38, "dimensions_of_bonding": 3, "is_polar": true, "nearest_neighbours_Å": {"Cu–Si": 2.55, "Pt–Si": 2.57, "Cu–Cu": 2.58}, "neighbours": {"Cu1": "4 Si (2 at 2.55 and 2 at 2.67 Å), 4 Cu (2 at 2.58 and 2 at 2.65 Å) and 4 Pt at 2.62 Å [cuboctahedron]", "Cu2": "4 Cu (2 at 2.58 and 2 at 2.65 Å), 4 Pt (2 at 2.60 and 2 at 2.63 Å) and 4 Si at 2.62 Å [cuboctahedron]", "Pt": "4 Si (2 at 2.57 and 2 at 2.66 Å) and 8 Cu (2 at 2.60, 4 at 2.62 and 2 at 2.63 Å) [cuboctahedron]", "Si": "8 Cu (2 at 2.55, 4 at 2.62 and 2 at 2.67 Å) and 4 Pt (2 at 2.57 and 2 at 2.66 Å) [cuboctahedron]"}, "shortest_distances_of_other_pairs_Å": {"Pt–Pt": 3.66, "Si–Si": 3.66}, "lowest_mixture_of_other_formulas": [{"formula": "PtSi", "space_group": "Pnma", "share_of_atoms": 0.5, "formation_energy_eV_per_atom": -0.69, "structure_is_from": "the Materials Project"}, {"formula": "Cu", "share_of_atoms": 0.5}], "energy_above_that_mixture_meV_per_atom": 81}, "notes_on_the_results": {"notes": ["DFT reaches this structure both by itself and after a learned potential has taken the relaxation's first steps. No distortion of lower symmetry was looked for, except any that an order of spins or orbitals brings, so the crystal may be unstable against one.", "No lower state came from starting with parallel spins."]}, "run_times": {"relaxation_and_ground_state": ["The learned potential PET-MAD, first guess at the structure, which DFT may not use (4 atoms): 14 s on 4 vCPUs (Intel Xeon).", "r²SCAN single point, 5 runs (4 atoms): from 5 s (600 k-points, light settings) to 15 s (600 k-points, spin-polarised, light settings) on 4 vCPUs, summing to 41 s.", "r²SCAN relaxation, 3 runs (4 atoms): from 6 s (288 k-points, 5 steps) to 12 s (720 k-points, 6 steps) on 4 vCPUs (AMD EPYC), summing to 29 s.", "r²SCAN relaxation (4 atoms, 4,320 k-points, 9 steps): 18 s on 16 vCPUs (AMD EPYC).", "r²SCAN single point with band energies (4 atoms, 864 k-points, bands at 605 k-points): 17 s on 4 vCPUs (AMD EPYC).", "r²SCAN single point with density of states (4 atoms, 3,072 k-points): 22 s on 4 vCPUs (AMD EPYC).", "r²SCAN+SOC single point with density of states (4 atoms, 3,072 k-points): 33 s on 16 vCPUs (AMD EPYC).", "Together these used 22 vCPU-minutes."]}}